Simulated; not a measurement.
{"formula": "GaGeF5", "space_group": "Immm", "property": "Seebeck coefficient against doping and temperature", "of": {"carriers": "electrons"}, "method": {"name": "Boltzmann equation at a constant relaxation time, on HSE06's bands with spin–orbit coupling, as our own script fitted them to its levels and r²SCAN's", "program": "The DFT code and BoltzTraP2 26.3.1", "known_error": "In our only tests with gaps over 1 eV in r²SCAN, on three oxides and TiCoSb, whose gaps reach 2.2 eV, it fell short of all 14 measured coefficients, typically by a third."}, "notes": ["BoltzTraP2 interpolated the bands from 280 k-points that symmetry leaves distinct, and misses further points near the edges by about 1 meV.", "Each mass is that of one parabolic band with as many electrons and the same conductivity or Seebeck coefficient.", "The values without an axis are for grains of all orientations side by side.", "While one sign of carrier conducts, the coefficient depends on how the relaxation time changes with energy, and not on its length. The second set of values has scattering in proportion to the density of states, which in doped crystals missed measurements by more, nearly always falling short, and sometimes had the wrong sign.", "The highest power factor is sought among the dopings of 10¹⁷ to 10²¹ per cm³ that give the coefficient the carriers' own sign, and leave the Fermi level within 0.5 eV of the gap.", "Doping only moves the Fermi level in the static crystal's bands, which is crude at 10²¹ per cm³. Phonon drag and polarons are left out, and whether the crystal can be so doped or so heated isn't calculated.", "The remaining notes are on the crystal's structure and ground state.", "The gap of a halide in r²SCAN is typically 25 to 35% too narrow, by our tests."], "values": {"net_doping_per_cm3": [1e+18, 1e+19, 1e+20, 1e+21], "seebeck_coefficient_microvolt_per_K": {"300 K": [-532, -336, -156, -44], "600 K": [-630, -432, -241, -82], "900 K": [-682, -484, -289, -111]}, "seebeck_coefficient_with_scattering_by_density_of_states_microvolt_per_K": {"300 K": [-473, -279, -107, -36], "600 K": [-570, -373, -186, -64], "900 K": [-630, -433, -241, -88]}, "seebeck_coefficient_by_axis_microvolt_per_K": {"a": {"300 K": [-537, -341, -162, -48], "600 K": [-638, -441, -249, -88], "900 K": [-692, -494, -298, -120]}, "b": {"300 K": [-534, -338, -159, -45], "600 K": [-633, -435, -244, -81], "900 K": [-683, -485, -289, -107]}, "c": {"300 K": [-512, -315, -130, -1], "600 K": [-582, -384, -189, -19], "900 K": [-620, -422, -224, -40]}}, "conductivity_over_relaxation_time_1e18_per_ohm_m_s": {"300 K": [0.036, 0.36, 3.5, 29], "600 K": [0.033, 0.33, 3.2, 28], "900 K": [0.031, 0.31, 3.1, 28]}, "conductivity_over_relaxation_time_by_axis_1e18_per_ohm_m_s": {"a": {"300 K": [0.05, 0.5, 4.9, 47], "600 K": [0.049, 0.49, 4.8, 46], "900 K": [0.048, 0.48, 4.7, 46]}, "b": {"300 K": [0.041, 0.41, 4.1, 36], "600 K": [0.039, 0.39, 3.9, 35], "900 K": [0.037, 0.37, 3.7, 33]}, "c": {"300 K": [0.016, 0.16, 1.4, 4.5], "600 K": [0.011, 0.11, 1.0, 4.2], "900 K": [0.0082, 0.081, 0.75, 3.7]}}, "fermi_level_above_the_conduction_band_bottom_eV": {"300 K": [-0.09, -0.03, 0.05, 0.23], "600 K": [-0.25, -0.13, 0.0, 0.22], "900 K": [-0.42, -0.24, -0.06, 0.21]}, "conductivity_mass_in_electron_masses": {"300 K": [0.79, 0.79, 0.81, 0.96], "600 K": [0.85, 0.85, 0.87, 0.99], "900 K": [0.91, 0.91, 0.92, 1.0]}, "seebeck_mass_in_electron_masses": {"300 K": [1.4, 1.4, 1.4, 1.5], "600 K": [1.4, 1.4, 1.5, 1.4], "900 K": [1.4, 1.4, 1.4, 1.4]}, "highest_power_factor_over_relaxation_time_1e10_W_per_m_K2_s": {"300 K": 8.8, "600 K": 24, "900 K": 38}, "doping_at_that_power_factor_per_cm3": {"300 K": 2e+20, "600 K": 4e+20, "900 K": 5e+20}, "seebeck_coefficient_at_that_power_factor_microvolt_per_K": {"300 K": -112, "600 K": -142, "900 K": -158}, "gap_of_these_bands_eV": 4.62}, "structure": {"cell": {"a": 3.815, "b": 6.523, "c": 7.962}, "sites": [["Ga", "2a", 0, 0, 0], ["Ge", "2c", 0.5, 0.5, 0], ["F", "2b", 0, 0.5, 0.5], ["F", "4g", 0, 0.2915, 0], ["F", "4i", 0, 0, 0.2342]], "relaxed_in": "r²SCAN", "starting_structure": "a calculated one from the Alexandria database"}, "ground_state": {"method": "r²SCAN", "program": "dft", "energy_above_hull_meV_per_atom": 119, "magnetic_order": "none"}, "notes_on_the_results": {"notes": ["The bands are r²SCAN's, corrected by a fit to HSE06's own levels at 60 k-points. Near the edges the fit misses a point that is left out of it by about 1 meV, on average.", "The bands have a gap of 4.62 eV, against a gap of 3.63 eV in r²SCAN with spin–orbit coupling.", "Within 0.3 eV of their bottom, the conduction bands have minima at the zone-boundary point k = (0, 0.5, 0.5) (2 valleys). Here k is in the reciprocal axes of the conventional cell. Valleys with a barrier of under 15 meV between them count as one."]}, "run_times": {"this_property": ["r²SCAN+SOC single point with band energies, 3 runs (7 atoms, 96 k-points): from 11 s (bands at 39 k-points) to 13 s (bands at 201 k-points) on 16 vCPUs (Intel Xeon), summing to 37 s.", "r²SCAN+SOC single point with band energies, 2 runs (7 atoms, 96 k-points): 11 s (bands at 12 k-points) and 11 s (bands at 9 k-points) on 4 vCPUs (Intel Xeon).", "Gaussian-process model of a hybrid's correction to the bands, 3 runs: 1 s each on 4 vCPUs (AMD EPYC), summing to 3 s.", "HSE06+SOC single point with band energies, 2 runs (7 atoms, 45 k-points, light settings): 25 s (bands at 20 k-points) and 42 s (bands at 28 k-points) on 16 vCPUs (Intel Xeon).", "BoltzTraP2, band interpolation and Boltzmann transport (7 atoms, 2 bands, 280 irreducible k-points): 4 s on 4 vCPUs (AMD EPYC).", "BoltzTraP2, band interpolation and search for valleys (7 atoms, 2 bands, 280 irreducible k-points): 4 s on 4 vCPUs (AMD EPYC).", "Together these used 30 vCPU-minutes."]}}